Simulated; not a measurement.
{"series": "W(CH2)(CH3)* → W(CH3)* + CH2*, on the clean faces of conductors", "what_changes": "the face", "about": "These values are gathered from the members' own records, and the series may have further members that aren't given here. A pair of members is compared in the methods that have both. The methods disagree on it if two put it in opposite orders, each by more than any stated margin, and it's otherwise too close to tell if one is within that margin. Signs are counted likewise. A percentage is null where the mean size is within the margin. Agreement between methods doesn't show that they're right.", "quantities": [{"quantity": "the reaction's energy, in eV", "methods_and_checks": ["Plane-wave PAW DFT. rev-vdW-DF2 made the structures and vibrations, from starts that learned potentials proposed, and r²SCAN+rVV10, optB88-vdW and RPBE are single points on those structures. optB88-vdW is close kin to rev-vdW-DF2, so their agreement shows little, and RPBE has no dispersion, so it binds large fragments too weakly. A star marks what is adsorbed. Each fragment is alone in its cell on a clean face, where a film that grows is crowded and rough. Energies are electronic, with no zero-point energy unless they say so. Against 9 binding energies of H, O and small molecules on Ru, Rh and Ir, derived from measurements, the mean absolute error was 0.33 eV (29% of the mean size) in rev-vdW-DF2, 0.49 (43%) in r²SCAN+rVV10, 0.33 (29%) in optB88-vdW and 0.29 (25%) in RPBE. In rev-vdW-DF2, all of them were too strong. RPBE's error is mostly that of NH₃ and two alkanes, which it binds too weakly or not at all. In rev-vdW-DF2, 7 differences between them of over 0.2 eV (0.61 on average) were 25% off, and 100% had the right sign. So rev-vdW-DF2 missed our pass mark (0.2 eV and 25%, with differences under 50% off and 85% right in sign). Trends between faces are barely tested. No measured case had a halogen, a precursor or a large ligand, or was on Mo or a compound. In all 26 whole reactions that were checked against tabulated enthalpies (of metal halides, carbonyls and RuO₄), all four methods put the way from the gaseous precursor to the film too far uphill, by a mean 1.6 to 1.9 eV a molecule (47% to 57% of the mean size). Their spread doesn't show this error, and how it's shared among the steps is unknown."], "members": [{"member": "W(110)", "rev-vdW-DF2": 0.05, "r²SCAN+rVV10": 0.03, "optB88-vdW": -0.04, "RPBE": -0.25}, {"member": "tetragonal WSi₂(112)", "note": "CH2* moves distant atoms of the slab by up to 0.41 Å, so its energy may include a change of the face itself.", "rev-vdW-DF2": 0.13, "r²SCAN+rVV10": 0.15, "optB88-vdW": 0.13, "RPBE": 0.07}], "agreement": {"margin": 0.05, "all methods but RPBE": {"on_each_member's_sign": {"agree": 1, "disagree": 0, "too_close_to_tell": 1}, "on_each_pair's_order": {"agree": 1, "disagree": 0}}, "all methods": {"on_each_member's_sign": {"agree": 1, "disagree": 0, "too_close_to_tell": 1}, "on_each_pair's_order": {"agree": 1, "disagree": 0}}, "r²SCAN+rVV10 against rev-vdW-DF2": {"on_each_member's_sign": {"agree": 1, "disagree": 0, "too_close_to_tell": 1}, "on_each_pair's_order": {"agree": 1, "disagree": 0}, "mean_difference": 0.0, "mean_absolute_difference_as_percent_of_the_mean_size": 22.2, "mean_absolute_difference_in_changes_between_members_as_percent_of_their_mean_size": 50.0}, "optB88-vdW against rev-vdW-DF2": {"on_each_member's_sign": {"agree": 1, "disagree": 0, "too_close_to_tell": 1}, "on_each_pair's_order": {"agree": 1, "disagree": 0}, "mean_difference": -0.045, "mean_absolute_difference_as_percent_of_the_mean_size": 50.0, "mean_absolute_difference_in_changes_between_members_as_percent_of_their_mean_size": 112.5}, "RPBE against rev-vdW-DF2": {"on_each_member's_sign": {"agree": 1, "disagree": 0, "too_close_to_tell": 1}, "on_each_pair's_order": {"agree": 1, "disagree": 0}, "mean_difference": -0.18, "mean_absolute_difference_as_percent_of_the_mean_size": 200.0, "mean_absolute_difference_in_changes_between_members_as_percent_of_their_mean_size": 300.0}}}, {"quantity": "the barrier, as the rise from the reactants to the highest of them, the top and the products, in eV", "methods_and_checks": ["Plane-wave PAW DFT. rev-vdW-DF2 made the structures and vibrations, from starts that learned potentials proposed, and r²SCAN+rVV10, optB88-vdW and RPBE are single points on those structures. optB88-vdW is close kin to rev-vdW-DF2, so their agreement shows little, and RPBE has no dispersion, so it binds large fragments too weakly. A star marks what is adsorbed. Each fragment is alone in its cell on a clean face, where a film that grows is crowded and rough. Energies are electronic, with no zero-point energy unless they say so. Against 15 barriers of small molecules on Ru, Rh, Ir and NiAl, derived from measurements (three are those of functionals that match molecular beams, one of them RPBE), the mean absolute error was 0.41 eV (46% of the mean size) in rev-vdW-DF2, 0.50 (55%) in r²SCAN+rVV10, 0.35 (39%) in optB88-vdW and 0.16 (18%) in RPBE. On average rev-vdW-DF2 put the 7 from the gas 0.56 eV (77%) too low, the 5 splittings on the surface 0.29 eV (31%) too low and the 3 recombinations 0.28 eV (22%) too high. In rev-vdW-DF2, 29 differences between them of over 0.2 eV (0.87 on average) were 58% off, and 86% had the right sign. So rev-vdW-DF2 missed our pass mark (0.2 eV and 25%, with differences under 50% off and 85% right in sign). RPBE met it. Trends between faces are barely tested. No measured case had a halogen, a precursor or a large ligand, or was on Mo or a silicide. In all 26 whole reactions that were checked against tabulated enthalpies (of metal halides, carbonyls and RuO₄), all four methods put the way from the gaseous precursor to the film too far uphill, by a mean 1.6 to 1.9 eV a molecule (47% to 57% of the mean size). Their spread doesn't show this error, and how it's shared among the steps is unknown."], "members": [{"member": "W(110)", "rev-vdW-DF2": 0.59, "r²SCAN+rVV10": 0.58, "optB88-vdW": 0.51, "RPBE": 0.35}, {"member": "tetragonal WSi₂(112)", "note": "CH2* moves distant atoms of the slab by up to 0.41 Å, so its energy may include a change of the face itself.", "rev-vdW-DF2": 1.22, "r²SCAN+rVV10": 1.39, "optB88-vdW": 1.19, "RPBE": 1.11}], "agreement": {"margin": 0.05, "all methods but RPBE": {"on_each_member's_sign": {"agree": 2, "disagree": 0}, "on_each_pair's_order": {"agree": 1, "disagree": 0}}, "all methods": {"on_each_member's_sign": {"agree": 2, "disagree": 0}, "on_each_pair's_order": {"agree": 1, "disagree": 0}}, "r²SCAN+rVV10 against rev-vdW-DF2": {"on_each_member's_sign": {"agree": 2, "disagree": 0}, "on_each_pair's_order": {"agree": 1, "disagree": 0}, "mean_difference": 0.08, "mean_absolute_difference_as_percent_of_the_mean_size": 9.9, "mean_absolute_difference_in_changes_between_members_as_percent_of_their_mean_size": 28.6}, "optB88-vdW against rev-vdW-DF2": {"on_each_member's_sign": {"agree": 2, "disagree": 0}, "on_each_pair's_order": {"agree": 1, "disagree": 0}, "mean_difference": -0.055, "mean_absolute_difference_as_percent_of_the_mean_size": 6.1, "mean_absolute_difference_in_changes_between_members_as_percent_of_their_mean_size": 7.9}, "RPBE against rev-vdW-DF2": {"on_each_member's_sign": {"agree": 2, "disagree": 0}, "on_each_pair's_order": {"agree": 1, "disagree": 0}, "mean_difference": -0.175, "mean_absolute_difference_as_percent_of_the_mean_size": 19.3, "mean_absolute_difference_in_changes_between_members_as_percent_of_their_mean_size": 20.6}}}]}